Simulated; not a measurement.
{"formula": "La3CuSnSe7", "space_group": "P6_3", "property": "point defect", "of": {"defect": "N on Se's site", "site": ["Se", "2b", "1/3", "2/3", 0.1865]}, "method": {"name": "DD-RSH-CAM supercell at one k-point, with the atoms held where r²SCAN+rVV10 left them after a search in PBEsol, and corrected for its size", "program": "VASP 6.6.1, with our DFT code for the band gap and the permittivities, and pydefect 0.10.1 for the correction", "known_error": "Four deep acceptors' levels were 0.4 to 1.2 eV deeper than measured."}, "notes": ["Only the nearest neighbours are listed, so longer bonds may be left out.", "The remaining notes are on the crystal's structure and ground state.", "r²SCAN+rVV10 puts Cu's and Ag's filled d levels too high, so such a compound's gap is typically 0.6 to 1.1 eV too narrow, and can close."], "structure": {"cell": {"a": 10.719, "c": 6.313}, "sites": [["La", "6c", 0.1372, 0.3561, 0], ["Cu", "2a", 0, 0, 0.4624], ["Sn", "2b", "1/3", "2/3", 0.5805], ["Se", "2b", "1/3", "2/3", 0.1865], ["Se", "6c", 0.0858, 0.5702, 0.7452], ["Se", "6c", 0.099, 0.2532, 0.475]], "relaxed_in": "r²SCAN+rVV10", "starting_structure": "a calculated one from the Materials Project"}, "values": {"host_band_gap_eV": 2.43, "stable_charges": [0, -1], "further_charges_may_be_stable": true, "transition_levels": [{"charges": "0/-1", "above_valence_band_eV": 0.97, "below_conduction_band_eV": 1.46}]}, "ground_state": {"method": "r²SCAN+rVV10", "program": "our DFT code", "energy_above_hull_meV_per_atom": 0, "magnetic_order": "none"}, "notes_on_the_results": {"notes": ["Charges from +1 to −1 were calculated, in a supercell of 48 atoms whose images lie 10.7 Å apart. There, at one mean-value k-point, away from Γ, VASP relaxed twelve defect structures with PBEsol, and then, with r²SCAN+rVV10, the best at each charge that the defect held. A relaxation stops, often at its first step in the second functional, once it is predicted to gain under 4 meV more in the first or 8 meV in the second, and that gain is counted. One that runs out of steps may have up to 50 meV left. The size correction (after Kumagai and Oba) uses a static permittivity of 15.6 to 19.4 by axis. Of three sites it is on the one that is lowest at a charge of −1, by 0.11 and 0.24 eV in PBEsol. Its other charges were started only there, and on another site its levels may differ.", "VASP then ran DD-RSH-CAM on three of the defect's structures and on the perfect cell, with the atoms held. Those are the states that were stable in r²SCAN or might become so, and the hybrid hasn't tested any other charge. The valence-band top is the perfect cell's highest level, moved by r²SCAN's step from its k-point to the true top, and the gap of 2.4 eV is DD-RSH-CAM's by our DFT code. These values leave out spin–orbit coupling, which narrows the ground state's gap by 0.08 eV. DD-RSH-CAM's share of exact exchange falls from 100% at short range to 12% at long range, which is the inverse of the crystal's electronic permittivity, and is half way between at 0.4 Å. In our tests DD-RSH-CAM gives Cu₂O its measured gap, but makes those of CuCl, CuBr and CuI 0.5 to 0.8 eV too wide.", "As the Fermi level rises through the gap, the defect's charge goes from 0 to −1. (0/−1) lies 0.97 eV above the valence-band top and 1.46 eV below the conduction-band bottom. No positive state was found to be stable in the gap (but no starting structure put a second hole into the first one's distortion).", "Counting from the valence-band top, the study from r²SCAN+rVV10's energies, in HSE06's gap of 2.2 eV, has (0/−1) at 0.58 eV. That puts (0/−1) 1.60 eV below HSE06's conduction-band bottom. That study's energy at a charge of 0 isn't plain r²SCAN's, whose self-interaction tends to spread a carrier. The trapped hole's energy is taken from its orbital, as calculated in the same structure without that carrier.", "At a charge of −1, it has 1 Sn at 2.03 Å and 2 La at 2.40 to 2.48 Å, where Se had 1 Sn at 2.49 Å and 3 La at 3.14 Å (of which 1 La is now 3.75 Å away), and lies 0.5 Å off the site. At a charge of 0, with one unpaired electron and 85% of the atoms' spin on one Cu, it has 1 Sn at 2.04 Å and 2 La at 2.40 to 2.45 Å, where Se had 1 Sn at 2.49 Å and 3 La at 3.14 Å (of which 1 La is now 3.42 Å away), and lies 0.3 Å off the site.", "With self-interaction taken out, the study in r²SCAN traps a hole 0.58 eV from the valence-band top, at a charge of 0. Methods can differ by half an eV or more on such a carrier, even on one structure."]}, "run_times": {"this_property": ["Our DFT code, r²SCAN DFPT permittivity and Born charges with their ground state (24 atoms, 45 k-points, further k-points of its own for the field's response): 12 min on 4 vCPUs (Intel Xeon Platinum 8259CL).", "Our DFT code, RPA@r²SCAN dielectric matrix at one q-point with its ground state (24 atoms, 2 k-points, 2,621 empty bands, 100 eV screening cutoff): 3.3 min on 16 vCPUs (AMD EPYC).", "Our DFT code, DD-RSH-CAM single point (24 atoms, 36 k-points): 6.0 min on 32 vCPUs (AMD EPYC).", "Our DFT code, DD-RSH-CAM's screened stand-in single point with band energies (24 atoms, 36 k-points, bands at 3 k-points): 8.0 min on 32 vCPUs (AMD EPYC).", "Our DFT code, r²SCAN single point, 2 runs (24 atoms): 25 s (36 k-points) and 38 s (96 k-points) on 4 vCPUs (Intel Xeon 6975P-C).", "Our DFT code, r²SCAN single point with band energies, 3 runs (24 atoms): from 46 s (45 k-points, bands at 4 k-points) to 82 s (36 k-points, bands at 38 k-points) on 4 vCPUs (AMD EPYC), summing to 3.1 min.", "Our DFT code, HSE06 single point with band energies (24 atoms, 36 k-points, bands at 3 k-points): 8.8 min on 32 vCPUs (AMD EPYC).", "Our DFT code, r²SCAN DFPT Γ-point phonons, permittivity and Born charges with their ground state (24 atoms, 45 k-points, further k-points of its own for the field's response): 54 min on 4 vCPUs (AMD EPYC 7R43).", "pydefect, finite-size charge corrections, 19 runs: 2 to 3 s each on 4 vCPUs (AMD EPYC), summing to 45 s.", "Its runs, timed or not, include those on the perfect crystal, and the semilocal search for the defect's structures."]}}